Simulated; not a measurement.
{"formula": "CrV5O12", "space_group": "C2", "property": "magnetic ground state among collinear orders", "method": {"name": "r²SCAN+U (U = 1 eV on Cr and 1 eV on V)", "program": "dft", "known_error": "On oxides and halides with a U in our tests, it told rightly whether a magnet has a net moment or is an antiferromagnet in 158 of 184, missed measured ordered moments by 0.3 μB on average, and gave an order to 10 of 11 that really have none. Its competing phases and elements may have used one too. Put on one zero, their energies agreed within 0.13 meV per atom in nine of ten, but about one magnetic run in fifty ended in another state."}, "notes": ["The moments are spins alone, and a site's is that within a sphere whose radius is about 0.4 of its atom's shortest bond.", "A label such as V1 counts that element's sites, in the structure's order.", "In our tests on oxides, the gap in r²SCAN with a U missed measured ones by 0.5 eV on average, and was about as often too wide as too narrow."], "caution": "Some of these results are doubtful; see the notes after them.", "values": {"magnetic_order": "ferromagnetic", "kind_of_order_is_decided_in_this_method": true, "net_moment_μB_per_formula_unit": 7.0, "magnetisation_T": 0.35, "site_moments_μB": {"Cr": 2.43, "V1": 1.36, "V2": 0.14, "V3": 0.81, "O1": -0.04, "O3": -0.12}, "list_of_orders": [{"order": "parallel spins", "energy_meV_per_magnetic_atom": 0}, {"order": "spins opposed in half of the Cr–V3 pairs at 3.04 Å, half of the Cr–V1 pairs at 3.08 Å and none of the V1–V3 pairs at 3.48 Å", "energy_meV_per_magnetic_atom": 8.6}, {"order": "spins opposed in none of the Cr–V3 pairs at 3.04 Å, half of the Cr–V1 pairs at 3.08 Å and 1/4 of the V1–V3 pairs at 3.48 Å", "energy_meV_per_magnetic_atom": 11.6}, {"order": "spins opposed in all of the Cr–V3 pairs at 3.04 Å, none of the Cr–V1 pairs at 3.08 Å and all of the V1–V3 pairs at 3.48 Å", "energy_meV_per_magnetic_atom": 48}]}, "structure": {"cell": {"a": 10.219, "b": 8.973, "c": 5.443, "beta": 110.25}, "sites": [["Cr", "2a", 0, 0.0005, 0], ["V", "2b", 0, 0.1624, 0.5], ["V", "4c", 0.208, 0.679, 0.0279], ["V", "4c", 0.2185, 0.4689, 0.5635], ["O", "4c", 0.098, 0.0096, 0.3818], ["O", "4c", 0.113, 0.1573, 0.8954], ["O", "4c", 0.1307, 0.3087, 0.4647], ["O", "4c", 0.1368, 0.6076, 0.721], ["O", "4c", 0.1585, 0.5757, 0.2379], ["O", "4c", 0.1641, 0.8668, 0.0492]], "relaxed_in": "r²SCAN+U (U = 1 eV on Cr and 1 eV on V)", "starting_structure": "a calculated one from the Alexandria database"}, "ground_state": {"method": "r²SCAN+U", "program": "dft", "energy_above_hull_meV_per_atom": 59}, "notes_on_the_results": {"notes": ["By their coarse meshes of k-points, the list's energies can be several meV off.", "The pairs that O bridges at over 140° are V–O–V at 3.48 Å (149°).", "This is the lowest state found from 21 collinear starts. The list's distances and energies, per magnetic atom, are from rougher runs with fewer k-points, on the structure relaxed from parallel spins. With the two compared states relaxed and with the full k-points, the best other state lies 8.3 meV per magnetic atom higher. The list leaves out further states, from +13.7 up. The atoms that count as magnetic here are all of the Cr and 3/5 of the V.", "The electrons with a U may settle in several states, and this is the lowest that a search found in this cell."]}}